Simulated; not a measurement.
{"formula": "NbWMn4", "space_group": "P-3m1", "property": "magnetic moments under pressure", "method": {"name": "r²SCAN, from cells of slightly less and more volume with the shape and atoms relaxed, at 0 K", "program": "dft", "known_error": "In our tests of r²SCAN on three strongly magnetic metals, the net moment's fall with pressure was within 12% of the measured one in two of them, but three times too small in YFe₂, and in 29 crystals whose d ln m/d ln V was 1 or more, another meta-GGA found no magnetic order in half, and typically differed by a factor of two in the rest."}, "notes": ["r²SCAN can give V, Cr or Mn moments that are too large, or that the real metal lacks, and may then make it far too soft. In one test, on ten metals in which a third or more of the atoms were of those elements and had at least 1 μB, three bulk moduli were 24 to 43% below the measured ones, and the rest within 18%.", "The values leave out spin–orbit coupling.", "The remaining notes are on the crystal's structure and ground state.", "A non-collinear magnetic order, of which none was calculated, may be lower.", "r²SCAN can give a metal moments that are too large, or that the real one lacks, and can choose the wrong order."], "caution": "The crystal's structure or ground state is in some doubt; see the notes after the results.", "values": {"log_moment_slope_with_log_volume": 1.96, "hydrostatic_bulk_modulus_GPa": 122}, "structure": {"cell": {"a": 4.949, "c": 7.916}, "sites": [["Nb", "2d", "1/3", "2/3", 0.0758], ["W", "2d", "1/3", "2/3", 0.4359], ["Mn", "1a", 0, 0, 0], ["Mn", "1b", 0, 0, 0.5], ["Mn", "6i", 0.1726, 0.8274, 0.7461]], "relaxed_in": "r²SCAN", "starting_structure": "a guess, made by putting other elements into another crystal's structure, and relaxing or resizing it with learned potentials"}, "ground_state": {"method": "r²SCAN", "program": "dft", "energy_above_hull_meV_per_atom": 58, "magnetic_order": "antiferromagnetic"}, "notes_on_the_results": {"notes": ["With 2% less and more volume (steps of 0.02 in ln V), and the shape and atoms relaxed, in the same magnetic order, the pressure changes by +2.46 and −2.40 GPa, which is a bulk modulus of 122 GPa. Each 1% of volume changes a by 0.37% and c by 0.27%.", "The integral of the spin density's size, which is 2.09 μB per atom, changes by −4.17% when squeezed and by +3.69% when stretched, so d ln m/d ln V is 1.96.", "The remaining notes are on the crystal's structure and ground state.", "In its magnetic order, a distortion strains the crystal by up to 0.9% and shifts atoms by up to 0.07 Å, which is averaged out in the structure that is given."]}, "run_times": {"this_property": ["r²SCAN relaxation in a fixed cell, 7 runs (24 atoms, 280 k-points, spin-polarised): from 2.0 min to 4.2 min (both of those: 5 steps) on 16 vCPUs (Intel Xeon), summing to 20 min."]}}